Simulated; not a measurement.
{"fragment": "CCCHCHCHCO", "formula": "C6H3O", "face": "Cu(111)", "about": "Part of a network of reactions for the thermal atomic layer deposition of Cu on itself. The slab was cut from the crystal at rev-vdW-DF2's lattice (a = 3.608 Å), and is 6.2 Å thick, with its lowest 50% of atoms held. In rev-vdW-DF2's tests of this slab with Cl, CO and an adatom, a finer k-mesh than the energies' moved an energy of adsorption by up to 0.02 eV (1.4%), a wider cell (where the site was the same) by 0.03 eV (2.2%), and more held layers by 0.04 eV (3.0%), where the percentages are of those energies' mean size.", "method": "Plane-wave PAW DFT. rev-vdW-DF2 made the structures and vibrations, from starts that learned potentials proposed, and r²SCAN+rVV10, optB88-vdW and RPBE are single points on those structures. optB88-vdW is close kin to rev-vdW-DF2, so their agreement shows little, and RPBE has no dispersion, so it binds large fragments too weakly. A star marks what is adsorbed. Each fragment is alone in its cell on a clean face, where a film that grows is crowded and rough. Energies are electronic, with no zero-point energy unless they say so. The slab is Cu64, with its lowest 32 atoms held, in a cell of 0.90 nm² by 22.5 Å, with a dipole correction. Its k-mesh is 2×2 shifted for structures and 4×4 shifted for energies, which are extrapolated from a Gaussian smearing of 0.2 eV. Each energy had a search for lower electronic states. rev-vdW-DF2's also tested for a magnet, and the other methods have spin only where it found one. Free molecules and solids were relaxed in rev-vdW-DF2 too, in cells and meshes of their own, and each method has one cutoff for them and the slab. Atoms count as bonded within 1.22 times the sum of their covalent radii plus 0.1 Å, and hollows of different stacking aren't told apart. Wavenumbers are with the slab held still, so by the reduced mass the stretch of a bond to one of its atoms is too low, by up to about half where that atom is much the lighter.", "search": "The learned potential PET-MAD relaxed 112 starts, which were made by docking it at random sites. It then tried 96 changes to the lowest. Another learned potential relaxed 144 more starts. DFT relaxed 5 of the proposed structures.", "known_errors": ["Against 9 binding energies of H, O and small molecules on Ru, Rh and Ir, derived from measurements, the mean absolute error was 0.33 eV (29% of the mean size) in rev-vdW-DF2, 0.49 (43%) in r²SCAN+rVV10, 0.33 (29%) in optB88-vdW and 0.29 (25%) in RPBE. In rev-vdW-DF2, all of them were too strong. RPBE's error is mostly that of NH₃ and two alkanes, which it binds too weakly or not at all. In rev-vdW-DF2, 7 differences between them of over 0.2 eV (0.61 on average) were 25% off, and 100% had the right sign. So rev-vdW-DF2 missed our pass mark (0.2 eV and 25%, with differences under 50% off and 85% right in sign). Trends between faces are barely tested. No measured case had a halogen, a precursor or a large ligand, or was on Mo or a compound.", "A random 75 early fragments were searched again, about three times as hard and from another seed. In rev-vdW-DF2 that found a state over 0.1 eV lower (3% of a mean formation energy) in 6 of them, by at most 0.8 eV. The larger ones among them had had about 50 to 65 starts on PET-MAD, where later ones have 112."], "first_starts_that_became_something_else_on_PET-MAD": {"cyclo[C(O)CCCHCHCH]*": 5, "cyclo[CCCH(CHCO)CH]*": 1}, "formation_energy_eV": {"reaction": "6 CH4(g) + H2O(g) → CCCHCHCHCO* + 11.5 H2(g)", "rev-vdW-DF2": 9.84, "r²SCAN+rVV10": 10.76, "optB88-vdW": 9.62, "RPBE": 11.13, "range": "1.51 eV, 15% of their mean size (1.14 eV without RPBE)", "signs": "agree"}, "in_rev-vdW-DF2": {"bonded": "C to 3 Cu", "bonds_to_the_slab_Å": {"C1–Cu(s)": [1.99, 2.01, 2.05]}, "own_bonds_Å": {"C1–C2": 1.26, "C2–C3": 1.39, "C3–C5": 1.38, "C5–C7": 1.43, "C7–C9": 1.33, "C9–O10": 1.16}, "bader_charge_e": -0.41, "bader_charges_e": {"C1": -0.32, "C2": -0.33, "C3": 0.07, "C5": 0.04, "C7": 0.12, "C9": 0.86, "O10": -1.06}, "work_function_eV": {"clean": 5.02, "with_it": 4.15}, "d_band_centre_of_the_bonded_atoms_when_clean_eV": -2.44, "largest_move_of_a_slab_atom_Å": 0.09, "wavenumbers_cm-1": "16 30 45 54 104 153 209 239 269 313 355 482 501 580 663 680 705 908 958 1059 1114 1216 1298 1409 1525 1910 2129 2909 3052 3088", "poses_and_their_eV_above_it_on_the_structures_mesh": [["C to 3 Cu; C to 2 Cu; O to 1 Cu", -0.04], ["C to 3 Cu", 0.0], ["C to 3 Cu; C to 1 Cu; C to 2 Cu; O to 1 Cu", 0.03], ["C to 3 Cu; C to 2 Cu (×2); C to 1 Cu (×2); O to 1 Cu", 0.21]], "structure_Å": "C1 0.00 0.00 1.40; C2 -0.07 -0.37 2.60; C3 -0.16 -0.77 3.93; H4 -0.28 0.01 4.69; C5 -0.11 -2.07 4.35; H6 -0.20 -2.27 5.42; C7 0.04 -3.19 3.47; H8 0.12 -3.06 2.38; C9 0.08 -4.46 3.87; O10 0.11 -5.58 4.20; Cu(s) 1.28 0.74 0.08; Cu(s) -0.02 -1.54 0.04; Cu(s) -1.32 0.73 0.08"}, "run_times": ["a search for a fragment's poses with the learned potential PET-MAD (74 atoms): 533 s on 16 vCPUs (AMD EPYC).", "relaxations with a learned potential, and not DFT (74 atoms): 23 s on one shared H100.", "rev-vdW-DF2 relaxation of a slab, 6 runs (64 to 74 atoms): 33 to 1,090 s each on 16 vCPUs (AMD EPYC, Intel Xeon).", "rev-vdW-DF2 single point on a slab, with a search for lower electronic states, 4 runs (64 to 74 atoms): 61 to 1,133 s each on 16 vCPUs (AMD EPYC, Intel Xeon).", "r²SCAN+rVV10 single point on a slab, with a search for lower electronic states, 2 runs (64 to 74 atoms): 156 to 175 s each on 16 vCPUs (AMD EPYC).", "optB88-vdW single point on a slab, with a search for lower electronic states, 2 runs (64 to 74 atoms): 51 to 79 s each on 16 vCPUs (AMD EPYC).", "RPBE single point on a slab, with a search for lower electronic states, 2 runs (64 to 74 atoms): 42 to 69 s each on 16 vCPUs (AMD EPYC).", "rev-vdW-DF2 force constants of an adsorbate by finite differences in the DFT code, 2 runs (74 atoms): 427 to 713 s each on 16 vCPUs (AMD EPYC)."]}